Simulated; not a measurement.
{"material": "amorphous C₅₉Si₃₅H₆ at 2.632 g/cm³", "family": "covalent amorphous films", "design": {"base": "C", "second": "H", "second_percent": 6, "third": "Si", "third_percent": 35, "fourth": null, "fourth_percent": 0, "packing": 99}, "nominal_atomic_percent": {"C": 59.0, "H": 6.0, "Si": 35.0}, "method": "One cell of this glass, which learned potentials quenched from the melt and DFT then relaxed. One cell's values scatter about the glass's. Springs hindered gas molecules from forming while it was hot, and where there is Si they also hinder any O from bonding to C or H. The density is an input. So fast a quench leaves far more dangling bonds than a real film has, and the composition may really crystallise or unmix. VASP then calculated the cells in r²SCAN+rVV10 at one k-point, without spin. A cell counts as relaxed if no force is over 0.15 eV/Å. A learned potential proposes how the ions follow a strain or a field, and directions in which it slides are pinned. That can leave one cell's modulus a fifth too high. The moduli are Voigt's averages, an upper bound. Neighbours are counted within 0.4 Å of the sum of their covalent radii but not across four-membered rings, and their means are over the atoms other than hydrogen. The mean bond length averages each kind of bond's median, and leaves out bonds to hydrogen. The formation energy is from the elements' crystals and molecules, whose runs had their own cutoff and k-meshes, with no correction. The electrons' responses are plain r²SCAN's. The spectrum is of independent electrons on a finer mesh, with the empty bands raised by HSE06's shift. The index is at 633 nm, from ε∞ in a finite field, with that spectrum's dispersion. A defect's absorption can pull a cell's index below √ε∞.", "check_against_measurements": {"summary": "Against measurements on deposited films, at their measured densities, this method's mean error, and its root-mean-square error in a change, were: Young's modulus 15% high and 31% (9 cases, and 4 with no value); index 31% high and 76% (10 cases, and 7 with no value); dielectric constant κ 4% low and 23% (13 cases, and 1 with no value). Over amorphous materials of all sorts, they were 1% high and 2% for 50 bond lengths, and 1% high and 13% for 53 coordination numbers. The index did no better than predicting no change. No formation energy or thermal conductivity was compared.", "properties": {"Young's modulus": {"bar": "missed, with an error in a change of 31%, against a bar of 22% and 143% for predicting no change", "least_change_taken_as_resolved": "37%"}, "dielectric constant κ": {"bar": "missed, with an error in a change of 23%, against a bar of 15% and 40% for predicting no change", "least_change_taken_as_resolved": "27%"}, "mean bond length": {"bar": "missed, with an error in a change of 2.7% among films, against a bar of 2% and 22% for predicting no change", "least_change_taken_as_resolved": "4%"}, "mean coordination number": {"bar": "missed, with an error in a change of 13% (15% among films), against a bar of 10% and 69% for predicting no change", "least_change_taken_as_resolved": "17%"}}, "failed": {"refractive index": "an error in a change of 76%, against a bar of 3.5% and 18% for predicting no change"}}, "atoms_in_the_cell": {"C": 60, "H": 6, "Si": 36}, "density_g_per_cm3": 2.632, "youngs_modulus_gpa": 248.268, "mean_coordination": 3.771, "mean_bond_length_angstrom": 1.825, "formation_energy_ev_per_atom": 0.338, "pressure_gpa": -4.438, "bulk_modulus_gpa": 136.01, "shear_modulus_gpa": 103.81, "failures": [], "structure_from_the_learned_potential": {"cubic_cell_side_angstrom": 10.311, "positions_angstrom": {"C": [[2.67, 0.609, 2.989], [5.952, 2.608, 0.385], [3.08, 4.527, 7.0], [9.541, 6.536, 1.325], [2.369, 6.913, 8.829], [3.668, 2.219, 5.714], [0.684, 8.232, 3.238], [5.797, 4.947, 5.617], [4.603, 9.929, 7.156], [3.032, 0.5, 10.188], [5.672, 5.373, 3.174], [8.273, 9.53, 0.373], [5.096, 6.946, 7.367], [8.534, 3.192, 2.967], [1.972, 9.671, 5.716], [3.918, 7.235, 6.389], [5.45, 2.436, 3.494], [9.143, 9.685, 1.531], [8.129, 1.891, 2.354], [2.394, 9.447, 0.169], [5.649, 1.789, 9.467], [0.518, 6.809, 0.471], [7.922, 4.949, 0.02], [4.476, 8.607, 4.043], [6.707, 1.806, 6.44], [9.03, 4.89, 4.881], [6.235, 5.51, 1.916], [4.618, 2.396, 8.449], [0.796, 6.525, 6.261], [2.703, 6.026, 2.49], [4.508, 5.152, 9.849], [2.523, 5.968, 3.951], [9.553, 5.424, 2.414], [0.535, 2.185, 0.594], [1.478, 1.765, 7.847], [8.931, 4.23, 2.075], [8.481, 3.471, 4.438], [5.386, 8.603, 9.743], [7.47, 9.645, 4.457], [1.94, 3.862, 2.202], [8.824, 1.606, 9.128], [7.251, 7.769, 2.38], [1.6, 3.16, 1.033], [7.15, 6.542, 1.671], [0.187, 9.323, 8.381], [10.042, 5.474, 3.806], [2.54, 3.522, 10.26], [9.652, 0.692, 5.892], [10.066, 0.647, 4.294], [3.413, 4.536, 0.383], [8.54, 3.953, 0.706], [0.146, 4.435, 8.364], [0.903, 3.482, 5.425], [5.534, 10.304, 1.645], [8.187, 6.312, 0.579], [5.815, 6.042, 4.456], [2.851, 8.773, 1.276], [7.466, 9.822, 7.781], [3.12, 4.746, 1.847], [5.79, 5.487, 7.11]], "H": [[10.138, 10.082, 1.317], [8.108, 7.088, 10.115], [6.8, 5.51, 7.531], [0.243, 7.301, 6.81], [3.743, 9.909, 7.851], [8.206, 5.601, 4.981]], "Si": [[4.305, 6.986, 9.214], [5.912, 8.789, 7.933], [8.582, 0.244, 3.249], [2.474, 6.333, 7.07], [7.192, 1.414, 8.273], [2.158, 2.911, 6.591], [4.107, 6.864, 4.603], [8.926, 2.158, 0.612], [3.773, 1.751, 3.986], [4.009, 9.58, 2.529], [4.569, 4.313, 8.141], [9.249, 8.069, 2.387], [1.749, 7.411, 1.799], [1.21, 8.329, 9.423], [6.404, 8.251, 3.98], [6.103, 4.443, 0.356], [10.294, 4.837, 6.496], [6.624, 8.944, 0.895], [0.124, 2.577, 8.874], [4.898, 1.437, 6.845], [1.285, 9.934, 4.08], [4.869, 0.145, 10.222], [3.648, 9.042, 5.825], [0.826, 0.056, 6.992], [8.904, 9.912, 8.978], [6.682, 3.156, 5.121], [4.061, 4.088, 5.469], [1.36, 4.41, 3.901], [0.871, 6.845, 4.448], [7.829, 0.168, 6.047], [9.875, 2.301, 5.046], [2.012, 1.175, 1.293], [2.854, 2.006, 9.063], [4.429, 4.014, 3.162], [1.116, 5.6, 9.443], [6.244, 1.715, 1.973]]}}, "structure_relaxed_by_dft": {"cubic_cell_side_angstrom": 10.311, "positions_angstrom": {"C": [[2.662, 0.633, 2.984], [5.922, 2.586, 0.389], [3.092, 4.52, 6.977], [9.522, 6.553, 1.323], [2.385, 6.891, 8.832], [3.678, 2.216, 5.724], [0.664, 8.258, 3.205], [5.822, 4.967, 5.611], [4.604, 9.911, 7.169], [2.998, 0.485, 10.216], [5.734, 5.424, 3.185], [8.29, 9.546, 0.384], [5.119, 6.931, 7.376], [8.54, 3.2, 2.969], [1.971, 9.667, 5.702], [3.941, 7.221, 6.384], [5.445, 2.419, 3.506], [9.133, 9.74, 1.499], [8.142, 1.909, 2.363], [2.362, 9.408, 0.178], [5.633, 1.758, 9.446], [0.476, 6.802, 0.432], [7.888, 4.963, 0.012], [4.483, 8.631, 4.049], [6.71, 1.788, 6.447], [9.019, 4.905, 4.89], [6.181, 5.59, 1.875], [4.598, 2.38, 8.438], [0.793, 6.531, 6.277], [2.554, 5.891, 2.46], [4.523, 5.12, 9.811], [2.533, 6.015, 3.959], [9.553, 5.446, 2.432], [0.504, 2.248, 0.568], [1.47, 1.743, 7.841], [8.963, 4.249, 2.072], [8.469, 3.487, 4.434], [5.362, 8.574, 9.764], [7.497, 9.624, 4.473], [1.984, 3.969, 2.24], [8.813, 1.573, 9.152], [7.246, 7.78, 2.397], [1.653, 3.147, 1.074], [7.124, 6.577, 1.647], [0.18, 9.271, 8.334], [10.046, 5.497, 3.833], [2.548, 3.526, 10.255], [9.654, 0.69, 5.897], [10.074, 0.67, 4.289], [3.454, 4.506, 0.359], [8.496, 3.973, 0.735], [0.166, 4.41, 8.353], [0.913, 3.49, 5.425], [5.539, 10.294, 1.644], [8.172, 6.331, 0.582], [5.885, 6.067, 4.463], [2.836, 8.732, 1.28], [7.464, 9.812, 7.798], [3.272, 4.68, 1.871], [5.814, 5.48, 7.103]], "H": [[10.132, 10.147, 1.3], [8.12, 7.092, 10.09], [6.835, 5.498, 7.508], [0.243, 7.289, 6.86], [3.733, 9.88, 7.857], [8.191, 5.612, 5.013]], "Si": [[4.29, 6.952, 9.215], [5.912, 8.763, 7.94], [8.562, 0.261, 3.288], [2.48, 6.326, 7.058], [7.171, 1.395, 8.289], [2.155, 2.91, 6.601], [4.103, 6.872, 4.589], [8.904, 2.188, 0.615], [3.786, 1.71, 4.02], [3.991, 9.579, 2.522], [4.592, 4.291, 8.106], [9.219, 8.091, 2.407], [1.708, 7.356, 1.76], [1.197, 8.289, 9.419], [6.387, 8.251, 4.007], [6.104, 4.437, 0.313], [10.296, 4.838, 6.503], [6.581, 8.925, 0.919], [0.137, 2.574, 8.891], [4.891, 1.421, 6.857], [1.292, 9.941, 4.06], [4.836, 0.13, 10.22], [3.646, 9.031, 5.835], [0.832, 0.058, 6.989], [8.933, 9.917, 8.942], [6.688, 3.152, 5.144], [4.05, 4.092, 5.427], [1.369, 4.462, 3.92], [0.86, 6.888, 4.464], [7.828, 0.176, 6.064], [9.886, 2.309, 5.053], [2.03, 1.28, 1.307], [2.845, 1.984, 9.059], [4.543, 4.038, 3.147], [1.116, 5.584, 9.44], [6.229, 1.71, 1.964]]}}, "run_times": ["melt and quenches on learned NEPs in LAMMPS, and an anneal on PET-MAD-S 1.6, 6 runs (102 to 103 atoms): 5,402 to 7,605 s each on 4 vCPUs (AMD EPYC).", "r²SCAN+rVV10 relaxation in VASP, 5 runs (102 to 103 atoms): 582 to 1,237 s each on 16 vCPUs (AMD EPYC, Intel Xeon).", "a step, with no result, 3 runs: 39 to 80 s each on 16 vCPUs (AMD EPYC, Intel Xeon).", "r²SCAN+rVV10 elastic constants in VASP, 4 runs (102 to 103 atoms): 548 to 1,267 s each on 16 vCPUs (AMD EPYC).", "HSE06 levels in VASP, 3 runs (102 to 103 atoms): 206 to 922 s each on 16 vCPUs (AMD EPYC).", "r²SCAN optical spectrum in VASP, 3 runs (102 to 103 atoms): 417 to 525 s each on 16 vCPUs (AMD EPYC).", "r²SCAN+rVV10 elastic constants in VASP, with no result: 203 s on 16 vCPUs (Intel Xeon)."]}